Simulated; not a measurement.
{"formula": "TaW3", "space_group": "Immm", "property": "core-level shift in X-ray photoemission", "of": {"line": "Ta 4f", "reference": "tantalum, in space group 229"}, "method": {"name": "r²SCAN without spin–orbit coupling, with a core electron lifted to the Fermi level on one atom in a supercell of 36 atoms, and the valence electrons relaxed (ΔSCF). Our own script subtracts the reference crystal's result", "program": "VASP 6.6.1", "known_error": "In our tests on 43 lines of metals it missed the measured shifts by 0.3 eV on average, and Pd's and Pt's in intermetallics were about 0.6 too high."}, "notes": ["A positive shift is a higher binding energy than the reference's. The initial-state part is from the level's depth in the ground state, and the screening part is positive where the hole is screened less well than in the reference. Satellites, vibrations and surfaces are left out.", "The level's depth is from the crystal's own cell, and the screening part from two runs of the supercell with the same settings, with the hole and without. There the hole's atom is a species of its own, and the others may have softer PAW files.", "The reference was calculated at its measured structure."], "values": {"binding_energy_from_the_fermi_level_eV": 22.06, "binding_energy_shift_eV": 0.46, "initial_state_part_eV": 0.18, "screening_part_eV": 0.29, "counted_from": "the Fermi level", "reference_counted_from": "the Fermi level"}, "structure": {"cell": {"a": 3.196, "b": 4.516, "c": 9.052}, "sites": [["Ta", "2a", 0, 0, 0], ["W", "2c", 0.5, 0.5, 0], ["W", "4j", 0.5, 0, 0.2535]], "relaxed_in": "r²SCAN", "starting_structure": "a calculated one from the Open Quantum Materials Database"}, "ground_state": {"method": "r²SCAN", "program": "our DFT code", "energy_above_hull_meV_per_atom": 5, "magnetic_order": "none"}, "run_times": {"this_property": ["VASP, r²SCAN ground state with its core levels, 2 runs: 19 s (1 atom, 23×23×23 k-mesh) and 2.6 min (4 atoms, 3,456 k-points) on 16 vCPUs (AMD EPYC).", "VASP, r²SCAN ΔSCF core-level binding energy from a ground state and a core-hole run, 2 runs: 5.0 min (27 atoms, 4×4×4 k-mesh) and 12 min (36 atoms, 48 k-points) on 16 vCPUs.", "Together these used 5.2 vCPU-hours.", "Its runs, timed or not, include those on its reference."]}}